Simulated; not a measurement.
{"material": "amorphous Ta₅₄Nb₄₆ oxide", "nominal_atomic_percent": {"Nb": 13.14, "O": 71.43, "Ta": 15.43}, "how_its_cells_were_made": "The learned potential PET-MAD-S 1.6 cooled 6 melts of about 98 atoms (starting temperature 3800 to 4400 K) at 83 to 97 K/ps, with its pressure corrected to DFT's, to 45% of their starting temperature, and then to 300 K in a few ps. VASP, in r²SCAN+rVV10 without spin, then relaxed each glass's atoms and volume at 0 K. Springs kept the hot anions from pairing. So fast a quench leaves more disorder than a real glass has, and the composition may really crystallise or unmix.", "cell": "Number 3 of 6. One cell's values scatter about the glass's.", "atoms_in_the_cell": {"Nb": 13, "O": 70, "Ta": 15}, "structure": {"method": "A learned potential's quench, last relaxed in r²SCAN+rVV10 by our DFT code.", "cubic_cell_side_angstrom": 11.611, "positions_angstrom": {"Nb": [[11.14, 8.28, 10.29], [0.13, 10.82, 8.54], [8.94, 2.14, 11.47], [0.62, 8.05, 2.07], [9.28, 4.84, 4.81], [1.23, 9.11, 5.56], [10.79, 10.85, 0.66], [4.19, 3.06, 3.49], [2.27, 11.47, 3.02], [4.75, 2.03, 0.11], [5.73, 4.48, 5.7], [10.77, 0.35, 4.02], [2.53, 7.14, 10.45]], "O": [[10.15, 3.63, 5.97], [3.6, 10.74, 10.24], [1.94, 4.19, 7.27], [1.48, 8.97, 10.04], [1.03, 11.24, 11.59], [5.2, 2.83, 1.95], [6.11, 3.74, 7.62], [5.45, 0.34, 0.29], [10.76, 10.29, 10.19], [1.6, 6.34, 2.49], [0.61, 10.1, 2.1], [10.71, 6.91, 2.11], [2.46, 8.01, 6.43], [1.74, 5.86, 5.36], [5.94, 8.26, 8.15], [3.26, 10.71, 1.56], [11.16, 10.41, 4.71], [7.07, 6.12, 9.52], [2.38, 10.47, 4.52], [5.07, 2.7, 5.16], [0.59, 6.76, 10.8], [7.52, 4.15, 5.14], [2.16, 3.29, 4.78], [3.46, 1.25, 3.38], [1.01, 10.4, 6.93], [0.07, 5.99, 7.76], [9.56, 6.43, 5.55], [10.39, 1.0, 11.38], [10.87, 8.83, 0.53], [7.74, 1.23, 0.84], [6.23, 9.94, 10.19], [1.4, 3.68, 10.41], [8.2, 3.48, 10.06], [2.06, 8.25, 0.76], [9.15, 5.75, 0.11], [4.14, 10.41, 7.92], [9.79, 7.16, 9.59], [9.51, 3.32, 1.11], [8.35, 2.15, 7.64], [9.35, 1.06, 5.16], [0.09, 2.73, 7.82], [3.96, 8.43, 10.94], [10.45, 0.33, 7.86], [8.57, 8.21, 7.36], [4.21, 5.52, 6.73], [7.8, 0.85, 9.93], [8.72, 10.43, 0.23], [1.56, 0.28, 8.97], [1.06, 8.33, 3.82], [2.93, 2.54, 0.66], [2.68, 4.08, 2.56], [5.83, 2.9, 10.52], [8.77, 5.12, 2.97], [2.15, 5.73, 9.06], [8.89, 5.7, 7.88], [10.04, 11.56, 2.29], [0.76, 1.0, 3.11], [3.48, 7.59, 8.73], [6.57, 6.25, 6.2], [11.15, 4.65, 3.71], [0.18, 1.43, 5.64], [11.16, 8.78, 8.36], [2.94, 1.45, 7.06], [11.31, 8.11, 6.0], [3.66, 1.66, 10.11], [10.53, 4.46, 9.63], [4.79, 4.89, 4.11], [0.26, 4.41, 1.19], [5.47, 1.15, 8.38], [3.02, 5.63, 11.58]], "Ta": [[10.09, 5.16, 1.65], [8.79, 5.35, 9.87], [3.56, 0.52, 8.67], [7.24, 6.96, 7.75], [1.58, 2.5, 6.39], [6.74, 2.44, 8.76], [2.47, 10.04, 11.59], [0.59, 4.36, 8.84], [2.0, 4.16, 0.56], [7.2, 11.24, 11.19], [2.61, 6.21, 7.16], [1.4, 5.01, 3.78], [9.96, 1.87, 6.75], [4.7, 9.16, 9.23], [10.28, 7.26, 7.34]]}}, "density": {"method": "The volume that VASP's r²SCAN+rVV10 gave after the learned potential's quench.", "known_error": "It was 4% from the measured density (root mean square) in 45 oxide glasses and dense films.", "caution": "Some of these results are doubtful; see the notes after them.", "g_per_cm3": 5.35, "notes_on_the_results": {"caution": ["In this cell, 9.3% of the volume lies over 2.2 Å from any atom, where another cell of this glass has 1%. Such holes can put the density, the conductivity and the dielectric constants far under a dense film's."]}}, "thermal_conductivity": {"method": "Calculated by the harmonic theory of Allen and Feldman, in r²SCAN+rVV10 without spin, by our plane-wave PAW DFT code. That relaxed the cell's atoms again at its volume, to 0.003 eV/Å, and found its force constants by perturbation theory, at 500 eV and Γ. They were interpolated to 4×4×4 wavevectors, with the long-ranged forces of the Born charges. A mode's diffusivity sums its couplings to the others by the heat flux, and we gave that sum's delta function a Gaussian's standard deviation of 1.2 meV, which is four spacings of the lower half of the modes. The modes have Bose–Einstein statistics, and the structure is frozen at every temperature. Anharmonicity, the long free paths of sound waves, any electrons' heat and a film's interfaces are left out.", "known_error": "It usually reads low, and it failed its check on films. For about 55 bulk oxide glasses at room temperature, it gave a median 0.8 of the measured value, and 0.65 to 1.1 for eight in ten. About a quarter of those were measured as diffusivities, which we multiplied by our own heat capacities. For 19 oxide and nitride films the median was 0.8 too, but that range was 0.5 to 1.6, and it predicted the changes between one laboratory's films no better than assuming none. In–Zn and In–Ga–Zn oxides read 0.45 to 0.75, and no oxide of Hf or Zr could be checked. Other temperatures are nearly unchecked, and the cold values can be much lower still, as Si₃N₄'s was at 100 K.", "at_300_k_w_per_m_k": 0.598, "along_x_y_and_z_at_300_k_w_per_m_k": [0.561, 0.585, 0.648], "by_temperature_w_per_m_k": {"100 K": 0.311, "150 K": 0.42, "200 K": 0.498, "250 K": 0.555, "300 K": 0.598, "400 K": 0.655, "500 K": 0.689, "600 K": 0.709}}, "dielectric_response": {"method": "Perturbation theory in r²SCAN+rVV10 by our DFT code, on a shifted 2×2×2 mesh, with the ions' part from the harmonic modes at Γ. One soft mode can dominate that part in a cell.", "known_error": "These weren't themselves checked against measurements. In 356 oxide cells both constants were a median 2% above those of a method in VASP, whose static constant erred by about 25% against measured oxides. That one was 1.6 to 1.8 times too high for five of nine films with much La or Zr, and only 0.4 to 0.6 of the four highest measured constants, those of Nb₂O₅, SrTa₂O₆, LaLuO₃ and a bismuth borate.", "electronic_dielectric_constant": 3.99, "static_dielectric_constant": 18.7, "mean_born_charges_e": {"Nb": 6.06, "O": -2.45, "Ta": 6.16}}, "run_times": ["r²SCAN+rVV10 relaxation, perturbation theory with a field and Allen–Feldman sums in our DFT code (98 atoms): 1,000 s on 16 vCPUs (AMD EPYC)."]}